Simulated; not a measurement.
{"formula": "Ca6N2Te3", "space_group": "I4/mmm", "property": "refractive index and optical absorption", "method": {"name": "r²SCAN+rVV10 by independent particles, moved to HSE06's gap, without excitons, local fields, phonons or spin–orbit coupling", "program": "dft", "known_error": "In our tests on 54 crystals with direct gaps over 1.2 eV, it missed the refractive index measured below the gap by 3% on average, while Abbe numbers were about a quarter too high, and absorption near the edge was often only half the measured."}, "notes": ["If p, d or f levels of Te form a band edge, spin–orbit coupling mixes them, which can brighten a weak or forbidden transition, though not one that parity forbids, and can shrink the spread between polarisations.", "The onsets share the error of HSE06's gap. In our tests on 150 semiconductors to which it gave 1 to 4 eV, HSE06 missed the measured gap by 0.3 eV on average, and was up to about 1 eV too narrow in ionic ones.", "The remaining notes are on the crystal's structure and ground state.", "The gap in r²SCAN+rVV10 is typically 20 to 30% too narrow, by our tests."], "caution": "Some of these results are doubtful; see the notes after them.", "structure": {"cell": {"a": 4.718, "c": 25.267}, "sites": [["Ca", "4e", 0, 0, 0.3098], ["Ca", "8g", 0, 0.5, 0.086], ["N", "4e", 0, 0, 0.3971], ["Te", "2a", 0, 0, 0], ["Te", "4e", 0, 0, 0.1815]], "relaxed_in": "r²SCAN+rVV10", "starting_structure": "a calculated one from the Alexandria database"}, "values": {"refractive_index_at_long_wavelengths": 2.39, "electronic_permittivity": 5.73, "refractive_index_at_589_nm": 2.65, "refractive_index_at_589_nm_by_polarisation": {"across c": 2.57, "along c": 2.8}, "birefringence_at_long_wavelengths": 0.084, "birefringence_at_589_nm": 0.234, "abbe_number": null, "onset_of_direct_absorption_at_1_per_μm_eV": 2.17, "onset_above_band_gap_eV": 0.16, "onset_of_direct_absorption_at_10_per_μm_eV": 3.4, "direct_absorption_at_589_nm_per_μm": 0.076, "efficiency_of_an_ideal_solar_cell_0.5_μm_thick_by_direct_absorption_percent": 17.4}, "ground_state": {"method": "r²SCAN+rVV10", "program": "dft", "energy_above_hull_meV_per_atom": 58, "magnetic_order": "none"}, "notes_on_the_results": {"notes": ["Every transition is moved up by 0.61 eV, which makes the least direct gap 2.02 eV, as in HSE06. That is also its band gap.", "The transition across r²SCAN+rVV10's least direct gap, at Γ, is weak: its Kane energy 2|p|²/m is 0.02 eV, as a mean over polarisations (0.03 across c and 0.00 along c). That is summed over the 2 transitions within about 0.03 eV of the lowest. The first transition at that point whose mean Kane energy is 1 eV or more lies 1.09 eV higher.", "Some polarisation reaches 1 per μm at 2.16 eV, and at 2.33 eV all of them do, a spread of 0.17 eV. By axis, it is first reached at 2.33 eV across c and 2.16 eV along c.", "Up to 9 eV, the mean ε₂, smoothed by 0.1 eV, has peaks of 8.3 at 5.2 eV and 8.7 at 6.6 eV.", "Light of 589 nm lies above the direct gap, so the index there is the real part of a complex one, which we haven't tested and which can change fast with the wavelength. The mean index rises by 0.1129 from 656 to 486 nm, for an Abbe number of 14.7, which doesn't count, since the crystal absorbs at or near those wavelengths.", "Sunlight (AM1.5G) offers 14.2 mA/cm² above the band gap of 2.02 eV, of which a film 500 nm thick on a mirror, with no reflection at its front, absorbs 11.0. With only the radiative loss of a perfect absorber with that gap, a film's efficiency would be 17.4%.", "Spin–orbit coupling, which is left out, narrows the least direct gap by 0.10 eV, and may move the onsets by as much.", "The remaining notes are on the crystal's structure and ground state.", "The crystal lies 58 meV per atom above another structure of this formula, one from the Materials Project in space group R-3c."]}, "run_times": {"this_property": ["HSE06 single point with band energies (11 atoms, 64 k-points, bands at 1 k-point): 19 s on 16 vCPUs (AMD EPYC).", "r²SCAN+rVV10 single point with independent-particle optics (11 atoms, 72 k-points, 141 bands, k·p interpolation between the k-points): 63 s on 4 vCPUs (AMD EPYC).", "r²SCAN+rVV10 single point with independent-particle optics (11 atoms, 72 k-points, 1 k-point for the optics, 47 empty bands): 21 s on 4 vCPUs (AMD EPYC).", "Together these used 11 vCPU-minutes."]}}